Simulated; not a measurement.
{"formula": "Y5Cu", "space_group": "P4/mmm", "property": "magnetic moments under pressure", "method": {"name": "r²SCAN, from cells of slightly less and more volume with the shape and atoms relaxed, at 0 K", "program": "dft", "known_error": "In our tests of r²SCAN on three strongly magnetic metals, the net moment's fall with pressure was within 12% of the measured one in two of them, but three times too small in YFe₂, and in 29 crystals whose d ln m/d ln V was 1 or more, another meta-GGA found no magnetic order in half, and typically differed by a factor of two in the rest."}, "notes": ["The remaining notes are on the crystal's structure and ground state.", "r²SCAN can give a metal moments that are too large, or that the real one lacks, and can choose the wrong order."], "caution": "The crystal's structure or ground state is in some doubt; see the notes after the results.", "values": {"log_moment_slope_with_log_volume": 0.27, "hydrostatic_bulk_modulus_GPa": 44.5}, "structure": {"cell": {"a": 3.553, "c": 13.918}, "sites": [["Y", "1a", 0, 0, 0], ["Y", "2g", 0, 0, 0.38], ["Y", "2h", 0.5, 0.5, 0.1869], ["Cu", "1d", 0.5, 0.5, 0.5]], "relaxed_in": "r²SCAN", "starting_structure": "a calculated one from the Alexandria database"}, "ground_state": {"method": "r²SCAN", "program": "dft", "energy_above_hull_meV_per_atom": 59, "magnetic_order": "antiferromagnetic"}, "notes_on_the_results": {"notes": ["With 2% less and more volume (steps of 0.02 in ln V), and the shape and atoms relaxed, in the same magnetic order, the pressure changes by +0.92 and −0.86 GPa, which is a bulk modulus of 44.5 GPa. Each 1% of volume changes a by 0.27% and c by 0.46%.", "The integral of the spin density's size, which is 0.51 μB per atom, changes by −0.68% when squeezed and by +0.40% when stretched, so d ln m/d ln V is 0.27.", "The remaining notes are on the crystal's structure and ground state.", "In its magnetic order, a distortion shifts atoms by up to 0.01 Å, which is averaged out in the structure that is given."]}, "run_times": {"this_property": ["r²SCAN relaxation in a fixed cell, 6 runs (12 atoms, 256 k-points, spin-polarised): from 67 s (2 steps) to 3.4 min (4 steps) on 16 vCPUs, summing to 16 min."]}}